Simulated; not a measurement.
{"formula": "RbTl2Cu2F7", "space_group": "I4/mmm", "property": "magnetic ordering temperature, exchange couplings and magnons", "method": {"name": "r²SCAN+U (U = 3 eV on Cu) fit to collinear orders' energies, with a classical Monte Carlo", "program": "The DFT code and UppASD 6.0.2", "known_error": "Our tests had too few crystals with such spins to give its error."}, "notes": ["The couplings are from the energies of collinear orders, with the relaxed crystal held. 13 runs were made, in cells of up to 24 atoms. The k-meshes have 32 to 64 points.", "The Curie–Weiss temperature is much rougher than an ordering temperature, and can have the wrong sign where couplings compete.", "With the same couplings, quantum spins S would have mean-field and Curie–Weiss temperatures (S + 1)/S times as large as these classical ones.", "With a U the couplings and magnons may still be too strong. Classical spins order too low, which can hide that in the temperature.", "The values leave out spin–orbit coupling.", "The remaining notes are on the crystal's structure and ground state.", "In our tests on five chlorides and bromides, the gap in r²SCAN with a U was up to 1.5 eV too narrow. We have tested no fluoride, whose gap may be several eV too narrow.", "r²SCAN+U can choose the wrong magnetic order, or give one to a crystal that really has none.", "Where Cu is beyond divalent, the gap and the moments can be false: r²SCAN with a U gave both to LaCuO₃, whose films are paramagnetic metals (Wang et al., arXiv:2504.07369, 2025)."], "caution": "Some of these results are doubtful; see the notes after them.", "values": {"neel_temperature_K": null}, "structure": {"cell": {"a": 4.194, "c": 21.32}, "sites": [["Rb", "2a", 0, 0, 0], ["Tl", "4e", 0, 0, 0.1815], ["Cu", "4e", 0, 0, 0.4085], ["F", "2b", 0, 0, 0.5], ["F", "4e", 0, 0, 0.3207], ["F", "8g", 0, 0.5, 0.092]], "relaxed_in": "r²SCAN+U (U = 3 eV on Cu)", "starting_structure": "a calculated one from the Alexandria database"}, "ground_state": {"method": "r²SCAN+U", "program": "dft", "energy_above_hull_meV_per_atom": 19, "magnetic_order": "antiferromagnetic"}, "notes_on_the_results": {"notes": ["Without a U, this fit gave KCuF₃ five times its measured temperature, so with spins on Cu none of the figures below is given as a value.", "They are fitted to E = −Σ J e·e over pairs of unit vectors, so a positive J favours parallel spins. There are 6 couplings, out to 7.4 Å, which take in those of longer bonds. Of the couplings, 2 are too small to tell from none, and taken as none. The fit misses the energies by 0.06 meV per spin, where those energies span 21 meV per spin. The spins are Cu 1.0 μB, by the orders' net moments.", "The chief couplings in meV, each with the first atom's number of such neighbours and how their spins lie: Cu–Cu −16.5 (1 at 3.90 Å, opposed), −1.0 (4 at 4.19 Å, opposed), −0.12 (4 at 5.73 Å, parallel), −0.26 (4 at 5.93 Å, parallel).", "All of one atom's couplings add up to: Cu +19.2 meV. In such a sum each counts as positive where it favours this order. In the model, parallel spins lie 21 meV per spin above this order, with the structure held.", "In the model this order is stable against every small turn, so no spiral, canting or other order lies lower.", "In a classical Monte Carlo (UppASD) it orders at 6.6 K, against 74 K in mean field. In one direction its order has next to no stiffness, since its layers or chains are hardly coupled or since couplings cancel, and a lone layer or chain of such spins never quite orders. So the Monte Carlo's figure is only an estimate: the temperature at which the order spreads across the finite sample that was simulated, or across one of its layers. Whether and where the real crystal orders would depend on its anisotropy and on quantum fluctuations, which are left out. The Curie–Weiss temperature is −86 K for these classical spins.", "Magnons, by UppASD's linear spin-wave theory without anisotropy: their band is 31 meV wide, and long waves travel at 5.3 km/s in the fastest direction. The long waves' speed in the slowest direction couldn't be settled."]}, "run_times": {"this_property": ["r²SCAN+U single point, 9 runs (spin-polarised): from 21 s (12 atoms, 64 k-points) to 81 s (24 atoms, 32 k-points) on 4 vCPUs (Intel Xeon), summing to 6.1 min.", "r²SCAN+U single point, 4 runs (24 atoms, 36 k-points, spin-polarised): 13 to 23 s each on 16 vCPUs (Intel Xeon), summing to 76 s.", "UppASD, classical Heisenberg Monte Carlo temperature scan with the model's ground state and spin waves (4 spins and 26 couplings per cell, supercells of some thousands of spins): 67 s on 16 vCPUs (AMD EPYC).", "Together these used 62 vCPU-minutes."]}}